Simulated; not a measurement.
{"material": "amorphous Be₀.₈Al₀.₂O₁.₁ on GaN", "family": "amorphous insulators on GaN and silicon carbide", "design": {"channel": "GaN", "host": "Be", "guest": "Al", "share": 0.2, "nitrogen": 0}, "what": "one periodic stack of amorphous Be₀.₈Al₀.₂O₁.₁ and GaN(0001), with two interfaces", "formula": "Al14Be56Ga120H18N120O86", "method": "Quenched from the melt with the learned potential PET-MAD, and partly relaxed in r²SCAN with the channel's inner planes held. The barriers use this stack's line-up, HSE06 edges for the channel, and dielectric-dependent PBE0 edges for the vibrating glass. The channel is two mirrored halves, whose backs are capped with hydrogen and face each other across a gap.", "check_against_measurements": {"summary": "Barriers for holes were compared with 18 photoemission values from three groups, mostly of simple oxides on GaN. A change of insulator within one group's values was 0.63 eV off, against 1.03 eV for predicting no change, but among the metal oxides alone it was hardly better than predicting no change. Barriers for electrons failed the same check (1.6 eV off, no better than no change), and oxynitrides, the interface's own dipole and the other properties are unchecked.", "properties": {"barrier for holes": {"bar": "missed, with an error in a change of 0.63 eV, where 0.5 was allowed and predicting no change gives 1.03", "least_change_taken_as_resolved": "0.65 eV"}}, "failed": {"barrier for electrons": "an error in a change of 1.63 eV, against a bar of 0.50 and 1.60 for predicting no change"}}, "known_limit": "Against 12 measured cases on GaN and SiC, ten of this method's conduction edges were within about 0.8 eV, as often high as low. MgO's was about 3 eV too low, and that of an oxide of Al and Ti 1.5 eV too high. So a change in the barrier for electrons between insulators was no better than predicting none.", "caveats": ["By our own rule, a cell is partly crystallised if its cations' strongest Bragg peak is over half a perfect crystal's. Glassy ones have 0.15 to 0.4 of it, and some lie between.", "The hybrid's gaps of these glasses can miss those of real films by about 2 eV either way. Silica's is 9.9 eV against a measured 8.9 (Afanas'ev and Stesmans, 2000), and MgO's barriers on GaN are 2.3 eV for holes and 0.1 for electrons, against a measured 1.2 and 2.8 (Supardan and colleagues, 2019)."], "quench_ps": 14.4, "partly_crystallised": false, "strongest_bragg_peak_of_the_cations": 0.145, "barriers_ev": {"electrons": 3.615, "holes": 1.232}, "r2scan_gap_at_one_k_point_ev": 1.586, "largest_force_left_ev_angstrom": 0.048, "structure_from_learned_potential": {"lattice_angstrom": [[9.567, 5.524, 0.0], [-9.567, 5.524, 0.0], [0.0, 0.0, 45.541]], "sites_fractional": [["Ga", 0.0067, 0.4951, 0.6157], ["Ga", 0.1628, 0.8285, 0.6123], ["Ga", 0.0077, 0.9973, 0.6144], ["Ga", 0.1718, 0.3303, 0.6139], ["Ga", 0.3314, 0.6652, 0.6188], ["Ga", 0.335, 0.164, 0.6115], ["Ga", 0.5007, 0.4977, 0.6172], ["Ga", 0.6752, 0.8299, 0.6204], ["Ga", 0.495, 0.9924, 0.6177], ["Ga", 0.6663, 0.3275, 0.6142], ["Ga", 0.8311, 0.653, 0.6176], ["Ga", 0.842, 0.1677, 0.6169], ["N", 0.1683, 0.6638, 0.601], ["N", 0.3345, 0.995, 0.6003], ["N", 0.1677, 0.1623, 0.5996], ["N", 0.3357, 0.5026, 0.6026], ["N", 0.506, 0.83, 0.6056], ["N", 0.5031, 0.3338, 0.6006], ["N", 0.6708, 0.6659, 0.6034], ["N", 0.8363, 0.9963, 0.6038], ["N", 0.6674, 0.1578, 0.6036], ["N", 0.8369, 0.4921, 0.602], ["N", 0.9922, 0.8244, 0.6015], ["N", 0.0031, 0.3285, 0.6005], ["Ga", 0.1671, 0.6654, 0.5588], ["Ga", 0.3341, 0.9992, 0.5581], ["Ga", 0.1663, 0.1663, 0.5576], ["Ga", 0.3341, 0.5012, 0.5596], ["Ga", 0.5011, 0.8325, 0.5607], ["Ga", 0.5009, 0.3347, 0.5584], ["Ga", 0.6676, 0.6673, 0.5602], ["Ga", 0.8329, 0.9991, 0.56], ["Ga", 0.6668, 0.1648, 0.5597], ["Ga", 0.8344, 0.4996, 0.5592], ["Ga", 0.998, 0.8317, 0.5587], ["Ga", 1.0, 0.3327, 0.5586], ["N", 0.0, 0.5, 0.545], ["N", 0.1667, 0.8333, 0.545], ["N", 0.0, 0.0, 0.545], ["N", 0.1667, 0.3333, 0.545], ["N", 0.3333, 0.6667, 0.545], ["N", 0.3333, 0.1667, 0.545], ["N", 0.5, 0.5, 0.545], ["N", 0.6667, 0.8333, 0.545], ["N", 0.5, 0.0, 0.545], ["N", 0.6667, 0.3333, 0.545], ["N", 0.8333, 0.6667, 0.545], ["N", 0.8333, 0.1667, 0.545], ["Ga", 0.0, 0.5, 0.502], ["Ga", 0.1667, 0.8333, 0.502], ["Ga", 0.0, 0.0, 0.502], ["Ga", 0.1667, 0.3333, 0.502], ["Ga", 0.3333, 0.6667, 0.502], ["Ga", 0.3333, 0.1667, 0.502], ["Ga", 0.5, 0.5, 0.502], ["Ga", 0.6667, 0.8333, 0.502], ["Ga", 0.5, 0.0, 0.502], ["Ga", 0.6667, 0.3333, 0.502], ["Ga", 0.8333, 0.6667, 0.502], ["Ga", 0.8333, 0.1667, 0.502], ["N", 0.1667, 0.6667, 0.488], ["N", 0.3333, 1.0, 0.488], ["N", 0.1667, 0.1667, 0.488], ["N", 0.3333, 0.5, 0.488], ["N", 0.5, 0.8333, 0.488], ["N", 0.5, 0.3333, 0.488], ["N", 0.6667, 0.6667, 0.488], ["N", 0.8333, 1.0, 0.488], ["N", 0.6667, 0.1667, 0.488], ["N", 0.8333, 0.5, 0.488], ["N", 0.0, 0.8333, 0.488], ["N", 1.0, 0.3333, 0.488], ["Ga", 0.1667, 0.6667, 0.445], ["Ga", 0.3333, 1.0, 0.445], ["Ga", 0.1667, 0.1667, 0.445], ["Ga", 0.3333, 0.5, 0.445], ["Ga", 0.5, 0.8333, 0.445], ["Ga", 0.5, 0.3333, 0.445], ["Ga", 0.6667, 0.6667, 0.445], ["Ga", 0.8333, 1.0, 0.445], ["Ga", 0.6667, 0.1667, 0.445], ["Ga", 0.8333, 0.5, 0.445], ["Ga", 0.0, 0.8333, 0.445], ["Ga", 1.0, 0.3333, 0.445], ["N", 0.0, 0.5, 0.431], ["N", 0.1667, 0.8333, 0.431], ["N", 0.0, 0.0, 0.431], ["N", 0.1667, 0.3333, 0.431], ["N", 0.3333, 0.6667, 0.431], ["N", 0.3333, 0.1667, 0.431], ["N", 0.5, 0.5, 0.431], ["N", 0.6667, 0.8333, 0.431], ["N", 0.5, 0.0, 0.431], ["N", 0.6667, 0.3333, 0.431], ["N", 0.8333, 0.6667, 0.431], ["N", 0.8333, 0.1667, 0.431], ["Ga", 0.0, 0.5, 0.388], ["Ga", 0.1667, 0.8333, 0.388], ["Ga", 0.0, 0.0, 0.388], ["Ga", 0.1667, 0.3333, 0.388], ["Ga", 0.3333, 0.6667, 0.388], ["Ga", 0.3333, 0.1667, 0.388], ["Ga", 0.5, 0.5, 0.388], ["Ga", 0.6667, 0.8333, 0.388], ["Ga", 0.5, 0.0, 0.388], ["Ga", 0.6667, 0.3333, 0.388], ["Ga", 0.8333, 0.6667, 0.388], ["Ga", 0.8333, 0.1667, 0.388], ["N", 0.1667, 0.6667, 0.3739], ["N", 0.3333, 1.0, 0.3739], ["N", 0.1667, 0.1667, 0.3739], ["N", 0.3333, 0.5, 0.3739], ["N", 0.5, 0.8333, 0.3739], ["N", 0.5, 0.3333, 0.3739], ["N", 0.6667, 0.6667, 0.3739], ["N", 0.8333, 1.0, 0.3739], ["N", 0.6667, 0.1667, 0.3739], ["N", 0.8333, 0.5, 0.3739], ["N", 0.0, 0.8333, 0.3739], ["N", 1.0, 0.3333, 0.3739], ["H", 0.3333, 1.0, 0.3515], ["H", 0.1667, 0.1667, 0.3515], ["H", 0.3333, 0.5, 0.3515], ["H", 0.5, 0.8333, 0.3515], ["H", 0.6667, 0.6667, 0.3515], ["H", 0.6667, 0.1667, 0.3515], ["H", 0.8333, 0.5, 0.3515], ["H", 0.0, 0.8333, 0.3515], ["H", 1.0, 0.3333, 0.3515], ["Ga", 0.0011, 0.5056, 0.0008], ["Ga", 0.1689, 0.8369, 0.0011], ["Ga", 0.9947, 0.0104, 0.0001], ["Ga", 0.1713, 0.3416, 0.002], ["Ga", 0.3318, 0.6664, 0.9999], ["Ga", 0.3243, 0.1619, 0.0006], ["Ga", 0.4953, 0.5084, 0.0011], ["Ga", 0.6713, 0.8403, 0.0026], ["Ga", 0.501, 0.0034, 0.9999], ["Ga", 0.6597, 0.3348, 0.9974], ["Ga", 0.8321, 0.6702, 0.0076], ["Ga", 0.8298, 0.1785, 0.9994], ["N", 0.1653, 0.6703, 0.0148], ["N", 0.3334, 0.0016, 0.0148], ["N", 0.163, 0.1693, 0.0153], ["N", 0.3317, 0.5052, 0.0168], ["N", 0.499, 0.8332, 0.0136], ["N", 0.4938, 0.3356, 0.0115], ["N", 0.6665, 0.6689, 0.0162], ["N", 0.8321, 0.013, 0.015], ["N", 0.6642, 0.1753, 0.0147], ["N", 0.8294, 0.5003, 0.0137], ["N", 0.9996, 0.8412, 0.0126], ["N", 0.0008, 0.339, 0.0135], ["Ga", 0.1671, 0.6668, 0.0573], ["Ga", 0.3343, 0.0006, 0.0573], ["Ga", 0.1666, 0.1673, 0.0575], ["Ga", 0.333, 0.5008, 0.0582], ["Ga", 0.499, 0.833, 0.0568], ["Ga", 0.4996, 0.3334, 0.0561], ["Ga", 0.665, 0.6665, 0.0587], ["Ga", 0.8336, 0.0025, 0.0574], ["Ga", 0.6665, 0.1677, 0.0569], ["Ga", 0.8324, 0.4975, 0.0575], ["Ga", 0.002, 0.8363, 0.0576], ["Ga", 1.0, 0.3332, 0.0569], ["N", 0.0, 0.5, 0.0711], ["N", 0.1667, 0.8333, 0.0711], ["N", 0.0, 0.0, 0.0711], ["N", 0.1667, 0.3333, 0.0711], ["N", 0.3333, 0.6667, 0.0711], ["N", 0.3333, 0.1667, 0.0711], ["N", 0.5, 0.5, 0.0711], ["N", 0.6667, 0.8333, 0.0711], ["N", 0.5, 0.0, 0.0711], ["N", 0.6667, 0.3333, 0.0711], ["N", 0.8333, 0.6667, 0.0711], ["N", 0.8333, 0.1667, 0.0711], ["Ga", 0.0, 0.5, 0.1141], ["Ga", 0.1667, 0.8333, 0.1141], ["Ga", 0.0, 0.0, 0.1141], ["Ga", 0.1667, 0.3333, 0.1141], ["Ga", 0.3333, 0.6667, 0.1141], ["Ga", 0.3333, 0.1667, 0.1141], ["Ga", 0.5, 0.5, 0.1141], ["Ga", 0.6667, 0.8333, 0.1141], ["Ga", 0.5, 0.0, 0.1141], ["Ga", 0.6667, 0.3333, 0.1141], ["Ga", 0.8333, 0.6667, 0.1141], ["Ga", 0.8333, 0.1667, 0.1141], ["N", 0.1667, 0.6667, 0.1281], ["N", 0.3333, 1.0, 0.1281], ["N", 0.1667, 0.1667, 0.1281], ["N", 0.3333, 0.5, 0.1281], ["N", 0.5, 0.8333, 0.1281], ["N", 0.5, 0.3333, 0.1281], ["N", 0.6667, 0.6667, 0.1281], ["N", 0.8333, 1.0, 0.1281], ["N", 0.6667, 0.1667, 0.1281], ["N", 0.8333, 0.5, 0.1281], ["N", 0.0, 0.8333, 0.1281], ["N", 1.0, 0.3333, 0.1281], ["Ga", 0.1667, 0.6667, 0.1711], ["Ga", 0.3333, 1.0, 0.1711], ["Ga", 0.1667, 0.1667, 0.1711], ["Ga", 0.3333, 0.5, 0.1711], ["Ga", 0.5, 0.8333, 0.1711], ["Ga", 0.5, 0.3333, 0.1711], ["Ga", 0.6667, 0.6667, 0.1711], ["Ga", 0.8333, 1.0, 0.1711], ["Ga", 0.6667, 0.1667, 0.1711], ["Ga", 0.8333, 0.5, 0.1711], ["Ga", 0.0, 0.8333, 0.1711], ["Ga", 1.0, 0.3333, 0.1711], ["N", 0.0, 0.5, 0.1851], ["N", 0.1667, 0.8333, 0.1851], ["N", 0.0, 0.0, 0.1851], ["N", 0.1667, 0.3333, 0.1851], ["N", 0.3333, 0.6667, 0.1851], ["N", 0.3333, 0.1667, 0.1851], ["N", 0.5, 0.5, 0.1851], ["N", 0.6667, 0.8333, 0.1851], ["N", 0.5, 0.0, 0.1851], ["N", 0.6667, 0.3333, 0.1851], ["N", 0.8333, 0.6667, 0.1851], ["N", 0.8333, 0.1667, 0.1851], ["Ga", 0.0, 0.5, 0.2281], ["Ga", 0.1667, 0.8333, 0.2281], ["Ga", 0.0, 0.0, 0.2281], ["Ga", 0.1667, 0.3333, 0.2281], ["Ga", 0.3333, 0.6667, 0.2281], ["Ga", 0.3333, 0.1667, 0.2281], ["Ga", 0.5, 0.5, 0.2281], ["Ga", 0.6667, 0.8333, 0.2281], ["Ga", 0.5, 0.0, 0.2281], ["Ga", 0.6667, 0.3333, 0.2281], ["Ga", 0.8333, 0.6667, 0.2281], ["Ga", 0.8333, 0.1667, 0.2281], ["N", 0.1667, 0.6667, 0.2422], ["N", 0.3333, 1.0, 0.2422], ["N", 0.1667, 0.1667, 0.2422], ["N", 0.3333, 0.5, 0.2422], ["N", 0.5, 0.8333, 0.2422], ["N", 0.5, 0.3333, 0.2422], ["N", 0.6667, 0.6667, 0.2422], ["N", 0.8333, 1.0, 0.2422], ["N", 0.6667, 0.1667, 0.2422], ["N", 0.8333, 0.5, 0.2422], ["N", 0.0, 0.8333, 0.2422], ["N", 1.0, 0.3333, 0.2422], ["H", 0.3333, 1.0, 0.2646], ["H", 0.1667, 0.1667, 0.2646], ["H", 0.3333, 0.5, 0.2646], ["H", 0.5, 0.8333, 0.2646], ["H", 0.6667, 0.6667, 0.2646], ["H", 0.6667, 0.1667, 0.2646], ["H", 0.8333, 0.5, 0.2646], ["H", 0.0, 0.8333, 0.2646], ["H", 1.0, 0.3333, 0.2646], ["Be", 0.1106, 0.8748, 0.7604], ["Be", 0.7798, 0.3406, 0.7249], ["O", 0.2588, 0.1073, 0.962], ["O", 0.2718, 0.1657, 0.8642], ["Be", 0.6763, 0.414, 0.7686], ["O", 0.1853, 0.6971, 0.9074], ["Be", 0.6555, 0.1048, 0.9453], ["O", 0.8267, 0.8701, 0.7492], ["O", 0.5628, 0.4553, 0.9114], ["Al", 0.1718, 0.921, 0.8132], ["O", 0.7958, 0.5593, 0.7558], ["O", 0.8501, 0.8896, 0.8668], ["O", 0.2302, 0.3012, 0.7537], ["O", 0.5215, 0.0178, 0.9613], ["O", 0.4473, 0.9936, 0.6585], ["Be", 0.6809, 0.1406, 0.7706], ["Be", 0.9268, 0.8126, 0.8567], ["Be", 0.9454, 0.6191, 0.7649], ["O", 0.1071, 0.6437, 0.8501], ["O", 0.1074, 0.0079, 0.7415], ["Be", 0.5228, 0.2502, 0.7363], ["Be", 0.7754, 0.1015, 0.8994], ["Be", 0.6136, 0.7089, 0.9498], ["Be", 0.1422, 0.0885, 0.8416], ["O", 0.2201, 0.3516, 0.9629], ["O", 0.7983, 0.9887, 0.9147], ["O", 0.5973, 0.8767, 0.8678], ["Be", 0.3538, 0.1585, 0.838], ["Be", 0.2188, 0.4221, 0.7703], ["Be", 0.1892, 0.6653, 0.7327], ["Be", 0.6966, 0.9007, 0.7461], ["O", 0.7331, 0.8615, 0.663], ["Be", 0.2556, 0.8681, 0.8996], ["Al", 0.7024, 0.8342, 0.8895], ["Be", 0.1619, 0.5687, 0.6755], ["O", 0.2538, 0.9086, 0.7772], ["Be", 0.8709, 0.9849, 0.8406], ["Al", 0.844, 0.3906, 0.8084], ["O", 0.4882, 0.2164, 0.9063], ["O", 0.5941, 0.8231, 0.7171], ["O", 0.6783, 0.6396, 0.7013], ["O", 0.8942, 0.2982, 0.7224], ["O", 0.8697, 0.2095, 0.8768], ["Be", 0.0144, 0.2547, 0.8651], ["O", 0.7358, 0.0608, 0.7498], ["O", 0.9611, 0.8071, 0.6969], ["Al", 0.8894, 0.0274, 0.6714], ["O", 0.3511, 0.5056, 0.913], ["O", 0.2705, 0.6788, 0.7977], ["O", 0.3969, 0.4725, 0.7083], ["Be", 0.9437, 0.5816, 0.8513], ["O", 0.2205, 0.9335, 0.699], ["O", 0.3302, 0.1661, 0.6517], ["O", 0.3786, 0.1458, 0.7519], ["O", 0.6768, 0.3631, 0.956], ["Be", 0.5207, 0.5698, 0.903], ["Be", 0.5141, 0.7116, 0.8515], ["O", 0.5094, 0.512, 0.6557], ["O", 0.6704, 0.2703, 0.7506], ["Be", 0.2481, 0.361, 0.6956], ["O", 0.3047, 0.6912, 0.6583], ["Be", 0.0511, 0.407, 0.7235], ["Be", 0.8216, 0.6853, 0.6842], ["O", 0.5197, 0.708, 0.8183], ["O", 0.142, 0.8282, 0.6519], ["O", 0.3805, 0.5362, 0.771], ["Be", 0.3019, 0.7969, 0.7746], ["Be", 0.74, 0.4462, 0.6717], ["O", 0.2423, 0.1071, 0.8133], ["O", 0.8507, 0.6513, 0.8562], ["Al", 0.4065, 0.4334, 0.7452], ["O", 0.1332, 0.514, 0.7486], ["Be", 0.1157, 0.5332, 0.7852], ["Be", 0.8471, 0.1395, 0.7268], ["O", 0.4086, 0.9411, 0.8907], ["O", 0.3149, 0.8984, 0.8296], ["O", 0.1158, 0.3935, 0.7969], ["Be", 0.5217, 0.5297, 0.6873], ["Be", 0.4829, 0.7848, 0.741], ["Al", 0.8403, 0.3773, 0.9415], ["O", 0.6427, 0.3063, 0.6549], ["Be", 0.2506, 0.1225, 0.8962], ["Be", 0.2014, 0.1797, 0.6647], ["O", 0.794, 0.9142, 0.811], ["O", 0.5897, 0.6385, 0.869], ["Be", 0.3959, 0.0459, 0.7709], ["Be", 0.6363, 0.8231, 0.801], ["Be", 0.2349, 0.3727, 0.8987], ["Be", 0.5145, 0.0918, 0.9014], ["O", 0.8149, 0.5979, 0.6571], ["O", 0.1359, 0.4152, 0.6958], ["Al", 0.1605, 0.1851, 0.9473], ["Be", 0.6827, 0.5729, 0.8589], ["O", 0.8683, 0.4176, 0.8468], ["Be", 0.2597, 0.7328, 0.8317], ["Al", 0.1577, 0.663, 0.945], ["Be", 0.6603, 0.778, 0.6943], ["Al", 0.9826, 0.2202, 0.8025], ["O", 0.5546, 0.413, 0.7455], ["Be", 0.9479, 0.947, 0.7261], ["O", 0.6139, 0.7169, 0.918], ["O", 0.9924, 0.5212, 0.9597], ["O", 0.0691, 0.9191, 0.8447], ["Be", 0.8568, 0.3446, 0.8769], ["Be", 0.1368, 0.1466, 0.7601], ["Be", 0.4215, 0.6641, 0.7912], ["O", 0.1711, 0.3016, 0.6537], ["Be", 0.5989, 0.324, 0.8304], ["O", 0.4958, 0.1668, 0.8355], ["Be", 0.5321, 0.3499, 0.8858], ["O", 0.178, 0.8248, 0.9603], ["Be", 0.0818, 0.7722, 0.7104], ["O", 0.9101, 0.0534, 0.7092], ["O", 0.6589, 0.1229, 0.9122], ["O", 0.0689, 0.7289, 0.744], ["Be", 0.2243, 0.9698, 0.9446], ["O", 0.8951, 0.1783, 0.6568], ["O", 0.9774, 0.5406, 0.7901], ["O", 0.5955, 0.4107, 0.8561], ["O", 0.466, 0.1923, 0.7043], ["O", 0.2098, 0.9736, 0.9115], ["O", 0.1936, 0.2189, 0.9105], ["O", 0.2808, 0.6234, 0.9607], ["O", 0.6844, 0.387, 0.8024], ["O", 0.0153, 0.8475, 0.7891], ["Be", 0.3386, 0.5158, 0.9475], ["Al", 0.909, 0.9218, 0.7829], ["Be", 0.0829, 0.901, 0.6728], ["O", 0.0079, 0.1482, 0.839], ["O", 0.8687, 0.4183, 0.9055], ["O", 0.5681, 0.811, 0.7706], ["Be", 0.5719, 0.3438, 0.9291], ["O", 0.156, 0.6806, 0.6985], ["Al", 0.2817, 0.835, 0.6734], ["O", 0.5223, 0.0504, 0.7869], ["O", 0.826, 0.2275, 0.7982], ["O", 0.9903, 0.0544, 0.96], ["Al", 0.1872, 0.5869, 0.8768], ["Be", 0.4596, 0.0318, 0.8185], ["O", 0.3406, 0.7747, 0.7434], ["Al", 0.2795, 0.0999, 0.7177], ["O", 0.3522, 0.6997, 0.8599], ["O", 0.0382, 0.4672, 0.654], ["Be", 0.0449, 0.3316, 0.6655], ["Be", 0.8406, 0.966, 0.9447], ["O", 0.8093, 0.214, 0.9597], ["O", 0.0116, 0.1076, 0.7804], ["Be", 0.7055, 0.5294, 0.7271], ["Al", 0.4776, 0.1673, 0.6679], ["O", 0.733, 0.8403, 0.9651], ["O", 0.4923, 0.579, 0.965], ["O", 0.1383, 0.4013, 0.8772], ["O", 0.2203, 0.2036, 0.6986], ["O", 0.0392, 0.0138, 0.6572], ["Be", 0.4525, 0.8518, 0.8736], ["O", 0.7557, 0.4449, 0.7052]]}, "structure_after_r2scan": {"lattice_angstrom": [[9.567, 5.524, 0.0], [-9.567, 5.524, 0.0], [0.0, 0.0, 45.541]], "sites_fractional": [["Ga", 0.0073, 0.4952, 0.6157], ["Ga", 0.1627, 0.829, 0.6121], ["Ga", 0.0081, 0.9978, 0.6145], ["Ga", 0.171, 0.3299, 0.6133], ["Ga", 0.3317, 0.6655, 0.6186], ["Ga", 0.3349, 0.1646, 0.6116], ["Ga", 0.4997, 0.4985, 0.6179], ["Ga", 0.6757, 0.8302, 0.6202], ["Ga", 0.4954, 0.9932, 0.6176], ["Ga", 0.6666, 0.3284, 0.6141], ["Ga", 0.8314, 0.6534, 0.6175], ["Ga", 0.8419, 0.1677, 0.6169], ["N", 0.1684, 0.6643, 0.6008], ["N", 0.3348, 0.9958, 0.6001], ["N", 0.168, 0.162, 0.5993], ["N", 0.3354, 0.5026, 0.6024], ["N", 0.5064, 0.8308, 0.6053], ["N", 0.5033, 0.3352, 0.6008], ["N", 0.6703, 0.6652, 0.6035], ["N", 0.8369, 0.9968, 0.6035], ["N", 0.6676, 0.1585, 0.6034], ["N", 0.8374, 0.4926, 0.6019], ["N", 0.992, 0.8249, 0.6013], ["N", 0.0025, 0.3285, 0.6002], ["Ga", 0.1671, 0.6654, 0.5588], ["Ga", 0.3342, 0.9995, 0.5582], ["Ga", 0.1663, 0.1662, 0.5576], ["Ga", 0.3343, 0.5014, 0.5597], ["Ga", 0.5012, 0.8326, 0.5608], ["Ga", 0.5009, 0.3351, 0.5586], ["Ga", 0.6674, 0.6671, 0.5604], ["Ga", 0.833, 0.9992, 0.56], ["Ga", 0.6668, 0.1648, 0.5598], ["Ga", 0.8346, 0.4997, 0.5592], ["Ga", 0.9978, 0.8318, 0.5588], ["Ga", 0.9999, 0.3327, 0.5585], ["N", 0.0, 0.5, 0.545], ["N", 0.1667, 0.8333, 0.545], ["N", 0.0, 0.0, 0.545], ["N", 0.1667, 0.3333, 0.545], ["N", 0.3333, 0.6667, 0.545], ["N", 0.3333, 0.1667, 0.545], ["N", 0.5, 0.5, 0.545], ["N", 0.6667, 0.8333, 0.545], ["N", 0.5, 0.0, 0.545], ["N", 0.6667, 0.3333, 0.545], ["N", 0.8333, 0.6667, 0.545], ["N", 0.8333, 0.1667, 0.545], ["Ga", 0.0, 0.5, 0.502], ["Ga", 0.1667, 0.8333, 0.502], ["Ga", 0.0, 0.0, 0.502], ["Ga", 0.1667, 0.3333, 0.502], ["Ga", 0.3333, 0.6667, 0.502], ["Ga", 0.3333, 0.1667, 0.502], ["Ga", 0.5, 0.5, 0.502], ["Ga", 0.6667, 0.8333, 0.502], ["Ga", 0.5, 0.0, 0.502], ["Ga", 0.6667, 0.3333, 0.502], ["Ga", 0.8333, 0.6667, 0.502], ["Ga", 0.8333, 0.1667, 0.502], ["N", 0.1667, 0.6667, 0.488], ["N", 0.3333, 1.0, 0.488], ["N", 0.1667, 0.1667, 0.488], ["N", 0.3333, 0.5, 0.488], ["N", 0.5, 0.8333, 0.488], ["N", 0.5, 0.3333, 0.488], ["N", 0.6667, 0.6667, 0.488], ["N", 0.8333, 1.0, 0.488], ["N", 0.6667, 0.1667, 0.488], ["N", 0.8333, 0.5, 0.488], ["N", 0.0, 0.8333, 0.488], ["N", 1.0, 0.3333, 0.488], ["Ga", 0.1667, 0.6667, 0.445], ["Ga", 0.3333, 1.0, 0.445], ["Ga", 0.1667, 0.1667, 0.445], ["Ga", 0.3333, 0.5, 0.445], ["Ga", 0.5, 0.8333, 0.445], ["Ga", 0.5, 0.3333, 0.445], ["Ga", 0.6667, 0.6667, 0.445], ["Ga", 0.8333, 1.0, 0.445], ["Ga", 0.6667, 0.1667, 0.445], ["Ga", 0.8333, 0.5, 0.445], ["Ga", 0.0, 0.8333, 0.445], ["Ga", 1.0, 0.3333, 0.445], ["N", 0.0, 0.5, 0.431], ["N", 0.1667, 0.8333, 0.431], ["N", 0.0, 0.0, 0.431], ["N", 0.1667, 0.3333, 0.431], ["N", 0.3333, 0.6667, 0.431], ["N", 0.3333, 0.1667, 0.431], ["N", 0.5, 0.5, 0.431], ["N", 0.6667, 0.8333, 0.431], ["N", 0.5, 0.0, 0.431], ["N", 0.6667, 0.3333, 0.431], ["N", 0.8333, 0.6667, 0.431], ["N", 0.8333, 0.1667, 0.431], ["Ga", 0.0, 0.5, 0.388], ["Ga", 0.1667, 0.8333, 0.388], ["Ga", 0.0, 0.0, 0.388], ["Ga", 0.1667, 0.3333, 0.388], ["Ga", 0.3333, 0.6667, 0.388], ["Ga", 0.3333, 0.1667, 0.388], ["Ga", 0.5, 0.5, 0.388], ["Ga", 0.6667, 0.8333, 0.388], ["Ga", 0.5, 0.0, 0.388], ["Ga", 0.6667, 0.3333, 0.388], ["Ga", 0.8333, 0.6667, 0.388], ["Ga", 0.8333, 0.1667, 0.388], ["N", 0.1667, 0.6667, 0.3739], ["N", 0.3333, 1.0, 0.3739], ["N", 0.1667, 0.1667, 0.3739], ["N", 0.3333, 0.5, 0.3739], ["N", 0.5, 0.8333, 0.3739], ["N", 0.5, 0.3333, 0.3739], ["N", 0.6667, 0.6667, 0.3739], ["N", 0.8333, 1.0, 0.3739], ["N", 0.6667, 0.1667, 0.3739], ["N", 0.8333, 0.5, 0.3739], ["N", 0.0, 0.8333, 0.3739], ["N", 1.0, 0.3333, 0.3739], ["H", 0.3333, 1.0, 0.3515], ["H", 0.1667, 0.1667, 0.3515], ["H", 0.3333, 0.5, 0.3515], ["H", 0.5, 0.8333, 0.3515], ["H", 0.6667, 0.6667, 0.3515], ["H", 0.6667, 0.1667, 0.3515], ["H", 0.8333, 0.5, 0.3515], ["H", 0.0, 0.8333, 0.3515], ["H", 1.0, 0.3333, 0.3515], ["Ga", 0.0017, 0.5055, 0.0004], ["Ga", 0.1697, 0.8363, 0.0004], ["Ga", 0.9947, 0.0091, 0.9999], ["Ga", 0.1712, 0.3406, 0.0015], ["Ga", 0.3321, 0.6652, 0.9992], ["Ga", 0.3244, 0.1607, 0.9998], ["Ga", 0.495, 0.5069, 0.0008], ["Ga", 0.6714, 0.839, 0.0021], ["Ga", 0.5021, 0.0034, 0.9996], ["Ga", 0.661, 0.3348, 0.9969], ["Ga", 0.8319, 0.6701, 0.0068], ["Ga", 0.8304, 0.1776, 0.9991], ["N", 0.1662, 0.6701, 0.0146], ["N", 0.3337, 0.0012, 0.0144], ["N", 0.1636, 0.1686, 0.015], ["N", 0.3316, 0.5042, 0.0165], ["N", 0.4994, 0.8325, 0.0134], ["N", 0.4943, 0.3345, 0.0113], ["N", 0.6661, 0.6679, 0.0161], ["N", 0.8321, 0.0117, 0.0148], ["N", 0.6653, 0.1754, 0.0146], ["N", 0.8302, 0.5007, 0.0135], ["N", 0.0004, 0.8404, 0.0126], ["N", 0.0012, 0.3387, 0.0134], ["Ga", 0.1673, 0.6669, 0.057], ["Ga", 0.3343, 0.0006, 0.0569], ["Ga", 0.1667, 0.1673, 0.0572], ["Ga", 0.3328, 0.5008, 0.0579], ["Ga", 0.499, 0.8328, 0.0565], ["Ga", 0.4994, 0.3331, 0.0558], ["Ga", 0.665, 0.6665, 0.0585], ["Ga", 0.8335, 0.0025, 0.0572], ["Ga", 0.6665, 0.1677, 0.0567], ["Ga", 0.8324, 0.4977, 0.0572], ["Ga", 0.002, 0.8362, 0.0572], ["Ga", 0.0001, 0.3333, 0.0566], ["N", 0.0, 0.5, 0.0711], ["N", 0.1667, 0.8333, 0.0711], ["N", 0.0, 0.0, 0.0711], ["N", 0.1667, 0.3333, 0.0711], ["N", 0.3333, 0.6667, 0.0711], ["N", 0.3333, 0.1667, 0.0711], ["N", 0.5, 0.5, 0.0711], ["N", 0.6667, 0.8333, 0.0711], ["N", 0.5, 0.0, 0.0711], ["N", 0.6667, 0.3333, 0.0711], ["N", 0.8333, 0.6667, 0.0711], ["N", 0.8333, 0.1667, 0.0711], ["Ga", 0.0, 0.5, 0.1141], ["Ga", 0.1667, 0.8333, 0.1141], ["Ga", 0.0, 0.0, 0.1141], ["Ga", 0.1667, 0.3333, 0.1141], ["Ga", 0.3333, 0.6667, 0.1141], ["Ga", 0.3333, 0.1667, 0.1141], ["Ga", 0.5, 0.5, 0.1141], ["Ga", 0.6667, 0.8333, 0.1141], ["Ga", 0.5, 0.0, 0.1141], ["Ga", 0.6667, 0.3333, 0.1141], ["Ga", 0.8333, 0.6667, 0.1141], ["Ga", 0.8333, 0.1667, 0.1141], ["N", 0.1667, 0.6667, 0.1281], ["N", 0.3333, 1.0, 0.1281], ["N", 0.1667, 0.1667, 0.1281], ["N", 0.3333, 0.5, 0.1281], ["N", 0.5, 0.8333, 0.1281], ["N", 0.5, 0.3333, 0.1281], ["N", 0.6667, 0.6667, 0.1281], ["N", 0.8333, 1.0, 0.1281], ["N", 0.6667, 0.1667, 0.1281], ["N", 0.8333, 0.5, 0.1281], ["N", 0.0, 0.8333, 0.1281], ["N", 1.0, 0.3333, 0.1281], ["Ga", 0.1667, 0.6667, 0.1711], ["Ga", 0.3333, 1.0, 0.1711], ["Ga", 0.1667, 0.1667, 0.1711], ["Ga", 0.3333, 0.5, 0.1711], ["Ga", 0.5, 0.8333, 0.1711], ["Ga", 0.5, 0.3333, 0.1711], ["Ga", 0.6667, 0.6667, 0.1711], ["Ga", 0.8333, 1.0, 0.1711], ["Ga", 0.6667, 0.1667, 0.1711], ["Ga", 0.8333, 0.5, 0.1711], ["Ga", 0.0, 0.8333, 0.1711], ["Ga", 1.0, 0.3333, 0.1711], ["N", 0.0, 0.5, 0.1851], ["N", 0.1667, 0.8333, 0.1851], ["N", 0.0, 0.0, 0.1851], ["N", 0.1667, 0.3333, 0.1851], ["N", 0.3333, 0.6667, 0.1851], ["N", 0.3333, 0.1667, 0.1851], ["N", 0.5, 0.5, 0.1851], ["N", 0.6667, 0.8333, 0.1851], ["N", 0.5, 0.0, 0.1851], ["N", 0.6667, 0.3333, 0.1851], ["N", 0.8333, 0.6667, 0.1851], ["N", 0.8333, 0.1667, 0.1851], ["Ga", 0.0, 0.5, 0.2281], ["Ga", 0.1667, 0.8333, 0.2281], ["Ga", 0.0, 0.0, 0.2281], ["Ga", 0.1667, 0.3333, 0.2281], ["Ga", 0.3333, 0.6667, 0.2281], ["Ga", 0.3333, 0.1667, 0.2281], ["Ga", 0.5, 0.5, 0.2281], ["Ga", 0.6667, 0.8333, 0.2281], ["Ga", 0.5, 0.0, 0.2281], ["Ga", 0.6667, 0.3333, 0.2281], ["Ga", 0.8333, 0.6667, 0.2281], ["Ga", 0.8333, 0.1667, 0.2281], ["N", 0.1667, 0.6667, 0.2422], ["N", 0.3333, 1.0, 0.2422], ["N", 0.1667, 0.1667, 0.2422], ["N", 0.3333, 0.5, 0.2422], ["N", 0.5, 0.8333, 0.2422], ["N", 0.5, 0.3333, 0.2422], ["N", 0.6667, 0.6667, 0.2422], ["N", 0.8333, 1.0, 0.2422], ["N", 0.6667, 0.1667, 0.2422], ["N", 0.8333, 0.5, 0.2422], ["N", 0.0, 0.8333, 0.2422], ["N", 1.0, 0.3333, 0.2422], ["H", 0.3333, 1.0, 0.2646], ["H", 0.1667, 0.1667, 0.2646], ["H", 0.3333, 0.5, 0.2646], ["H", 0.5, 0.8333, 0.2646], ["H", 0.6667, 0.6667, 0.2646], ["H", 0.6667, 0.1667, 0.2646], ["H", 0.8333, 0.5, 0.2646], ["H", 0.0, 0.8333, 0.2646], ["H", 1.0, 0.3333, 0.2646], ["Be", 0.1117, 0.8727, 0.7604], ["Be", 0.7825, 0.3362, 0.7247], ["O", 0.2592, 0.1066, 0.9612], ["O", 0.2669, 0.1646, 0.8636], ["Be", 0.6802, 0.4102, 0.7685], ["O", 0.183, 0.6946, 0.9067], ["Be", 0.6574, 0.1009, 0.9451], ["O", 0.8258, 0.8631, 0.7484], ["O", 0.5666, 0.4546, 0.9112], ["Al", 0.1705, 0.9163, 0.8132], ["O", 0.7998, 0.5547, 0.7556], ["O", 0.8468, 0.883, 0.8661], ["O", 0.2436, 0.2915, 0.757], ["O", 0.5226, 0.0156, 0.961], ["O", 0.4465, 0.9957, 0.658], ["Be", 0.6811, 0.1348, 0.7705], ["Be", 0.9257, 0.8077, 0.8564], ["Be", 0.9493, 0.6145, 0.7647], ["O", 0.1059, 0.639, 0.8494], ["O", 0.1096, 0.0048, 0.7413], ["Be", 0.5256, 0.2459, 0.7362], ["Be", 0.7769, 0.0941, 0.899], ["Be", 0.612, 0.7045, 0.9495], ["Be", 0.1381, 0.0844, 0.8407], ["O", 0.2174, 0.3485, 0.9624], ["O", 0.8014, 0.9823, 0.9144], ["O", 0.5964, 0.8744, 0.8683], ["Be", 0.3509, 0.1571, 0.8377], ["Be", 0.2387, 0.397, 0.779], ["Be", 0.1857, 0.6677, 0.732], ["Be", 0.6968, 0.895, 0.7456], ["O", 0.7345, 0.8609, 0.6624], ["Be", 0.2525, 0.8653, 0.8986], ["Al", 0.7005, 0.8277, 0.8892], ["Be", 0.1625, 0.5717, 0.6752], ["O", 0.2535, 0.9043, 0.7773], ["Be", 0.8676, 0.9786, 0.8401], ["Al", 0.845, 0.3863, 0.8083], ["O", 0.5023, 0.2184, 0.9059], ["O", 0.5933, 0.8221, 0.7161], ["O", 0.6784, 0.6385, 0.7009], ["O", 0.8954, 0.2921, 0.7219], ["O", 0.8693, 0.2024, 0.8762], ["Be", 0.014, 0.249, 0.8644], ["O", 0.7361, 0.0546, 0.7497], ["O", 0.9607, 0.8099, 0.6967], ["Al", 0.8901, 0.0271, 0.6713], ["O", 0.3493, 0.4978, 0.9127], ["O", 0.2732, 0.6746, 0.7971], ["O", 0.3991, 0.4742, 0.7107], ["Be", 0.9427, 0.5763, 0.851], ["O", 0.2207, 0.9367, 0.6982], ["O", 0.3321, 0.1705, 0.6517], ["O", 0.383, 0.1391, 0.7515], ["O", 0.6814, 0.3625, 0.9558], ["Be", 0.5198, 0.5652, 0.9027], ["Be", 0.5133, 0.7098, 0.8518], ["O", 0.4988, 0.5157, 0.6564], ["O", 0.6726, 0.2651, 0.7501], ["Be", 0.2504, 0.3638, 0.6989], ["O", 0.3037, 0.6939, 0.6577], ["Be", 0.0512, 0.407, 0.7234], ["Be", 0.8214, 0.6861, 0.6841], ["O", 0.5208, 0.7093, 0.8187], ["O", 0.1423, 0.8312, 0.6513], ["O", 0.386, 0.5241, 0.7753], ["Be", 0.3023, 0.7927, 0.7743], ["Be", 0.744, 0.4463, 0.6717], ["O", 0.2394, 0.1029, 0.8128], ["O", 0.8499, 0.6465, 0.8557], ["Al", 0.4139, 0.4321, 0.7471], ["O", 0.1238, 0.5193, 0.7469], ["Be", 0.1155, 0.5232, 0.7825], ["Be", 0.8487, 0.1343, 0.727], ["O", 0.4067, 0.9388, 0.8907], ["O", 0.3137, 0.8938, 0.8294], ["O", 0.115, 0.3837, 0.7965], ["Be", 0.5198, 0.5305, 0.6883], ["Be", 0.4829, 0.7866, 0.7401], ["Al", 0.8437, 0.3747, 0.9413], ["O", 0.643, 0.3084, 0.6546], ["Be", 0.2291, 0.1107, 0.8946], ["Be", 0.2067, 0.1879, 0.6651], ["O", 0.7924, 0.9114, 0.8102], ["O", 0.59, 0.6361, 0.8689], ["Be", 0.3974, 0.0393, 0.7708], ["Be", 0.6349, 0.8204, 0.8005], ["Be", 0.2307, 0.3676, 0.8982], ["Be", 0.5173, 0.088, 0.9012], ["O", 0.8145, 0.5985, 0.657], ["O", 0.1384, 0.415, 0.6957], ["Al", 0.158, 0.1821, 0.9469], ["Be", 0.6826, 0.5699, 0.8587], ["O", 0.8671, 0.4115, 0.8468], ["Be", 0.2592, 0.7289, 0.831], ["Al", 0.1584, 0.6617, 0.9443], ["Be", 0.6607, 0.7773, 0.6936], ["Al", 0.9775, 0.211, 0.8018], ["O", 0.5593, 0.4095, 0.7454], ["Be", 0.9476, 0.9395, 0.7253], ["O", 0.6097, 0.7133, 0.918], ["O", 0.9946, 0.5199, 0.9595], ["O", 0.0672, 0.9155, 0.8443], ["Be", 0.8567, 0.3381, 0.8768], ["Be", 0.1387, 0.1374, 0.7611], ["Be", 0.4215, 0.6611, 0.7918], ["O", 0.1667, 0.2982, 0.6526], ["Be", 0.5978, 0.3202, 0.8301], ["O", 0.4918, 0.1635, 0.8349], ["Be", 0.5371, 0.348, 0.8857], ["O", 0.1789, 0.8239, 0.9596], ["Be", 0.0816, 0.775, 0.7102], ["O", 0.9105, 0.0487, 0.709], ["O", 0.6601, 0.1136, 0.9121], ["O", 0.0689, 0.7303, 0.7435], ["Be", 0.2232, 0.9684, 0.9436], ["O", 0.8941, 0.1769, 0.6566], ["O", 0.9793, 0.5344, 0.7901], ["O", 0.5939, 0.4082, 0.8556], ["O", 0.4676, 0.196, 0.704], ["O", 0.2038, 0.9695, 0.9106], ["O", 0.1809, 0.211, 0.9098], ["O", 0.2819, 0.6223, 0.96], ["O", 0.6852, 0.3824, 0.8022], ["O", 0.0149, 0.8442, 0.7889], ["Be", 0.3379, 0.5119, 0.9469], ["Al", 0.9064, 0.9152, 0.7823], ["Be", 0.0842, 0.9045, 0.6724], ["O", 0.0062, 0.142, 0.8383], ["O", 0.8727, 0.4137, 0.9053], ["O", 0.5652, 0.8016, 0.7698], ["Be", 0.579, 0.344, 0.9285], ["O", 0.1548, 0.6838, 0.6976], ["Al", 0.2811, 0.8373, 0.6732], ["O", 0.5229, 0.044, 0.7871], ["O", 0.825, 0.2231, 0.7977], ["O", 0.9895, 0.05, 0.96], ["Al", 0.1852, 0.5834, 0.8761], ["Be", 0.4585, 0.0275, 0.8185], ["O", 0.3403, 0.7751, 0.7425], ["Al", 0.2816, 0.1007, 0.7179], ["O", 0.3518, 0.6962, 0.8601], ["O", 0.0398, 0.4672, 0.6539], ["Be", 0.0473, 0.3318, 0.6656], ["Be", 0.8408, 0.9597, 0.9444], ["O", 0.8113, 0.211, 0.9595], ["O", 0.0092, 0.1012, 0.7796], ["Be", 0.7095, 0.5242, 0.7273], ["Al", 0.4787, 0.1695, 0.6679], ["O", 0.7336, 0.8344, 0.9649], ["O", 0.491, 0.5741, 0.9645], ["O", 0.1374, 0.3978, 0.8762], ["O", 0.223, 0.2075, 0.699], ["O", 0.0386, 0.0132, 0.6567], ["Be", 0.4511, 0.8484, 0.8739], ["O", 0.7606, 0.4428, 0.7049]]}, "definitions": "The barrier for holes is the channel's valence edge less the insulator's, and that for electrons is the insulator's conduction edge less the channel's. By our own rule, the glass's valence edge passes over one filled level for every 20 anions, which in oxides usually puts it 0.2 to 0.7 eV under the highest, and with nitrogen can put it further. Its conduction edge passes over up to as many empty levels that are spread over fewer than ten atoms.", "run_times": ["r²SCAN and HSE06 on the channel's crystal (4 atoms): 11 s on 16 vCPUs (Intel Xeon).", "melt, quench and vibrations of the glass with PET-MAD, 6 runs (147 atoms): 2,526 to 6,368 s each on 4 vCPUs (AMD EPYC).", "r²SCAN relaxation of the glass in the DFT code, 6 runs (147 atoms): 114 to 233 s each on 16 vCPUs (AMD EPYC).", "levels of the glass in the DFT code, once with HSE06 and twice with dielectric-dependent PBE0, 6 runs (147 atoms): 139 to 283 s each on 16 vCPUs (AMD EPYC, Intel Xeon).", "melt and quench of the insulator on the channel with PET-MAD, 10 runs (324 atoms): 936 to 5,584 s each on 16 vCPUs (AMD EPYC, Intel Xeon).", "r²SCAN relaxation of the stack in the DFT code, 10 runs (414 atoms): 238 to 607 s each on 16 vCPUs (AMD EPYC, Intel Xeon)."]}